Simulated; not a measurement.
{"formula": "Cs2Zn3S4", "space_group": "Ibam", "property": "Seebeck coefficient against doping and temperature", "of": {"carriers": "holes"}, "method": {"name": "Boltzmann equation at a constant relaxation time, on HSE06's bands with spin–orbit coupling, as our own script fitted them to its levels and r²SCAN's", "program": "The DFT code and BoltzTraP2 26.3.1", "known_error": "In our only tests with gaps over 1 eV in r²SCAN, on three oxides and TiCoSb, whose gaps reach 2.2 eV, it fell short of all 14 measured coefficients, typically by a third. Our checks add no k-points between the lines that a note describes, so a value can occasionally be off by several times what they show, above all where many bands cross near an edge, as in a supercell."}, "notes": ["Each mass is that of one parabolic band with as many holes and the same conductivity or Seebeck coefficient.", "The values without an axis are for grains of all orientations side by side.", "While one sign of carrier conducts, the coefficient depends on how the relaxation time changes with energy, and not on its length. The second set of values has scattering in proportion to the density of states, which in doped crystals missed measurements by more, nearly always falling short, and sometimes had the wrong sign.", "Doping only moves the Fermi level in the static crystal's bands, which is crude at 10²¹ per cm³. Phonon drag and polarons are left out, and whether the crystal can be so doped or so heated isn't calculated.", "The remaining notes are on the crystal's structure and ground state.", "The gap in r²SCAN+rVV10 is typically 20 to 30% too narrow, by our tests."], "caution": "Some of these results are doubtful; see the notes after them.", "values": {"net_doping_per_cm3": [1e+18, 1e+19, 1e+20, 1e+21], "seebeck_coefficient_microvolt_per_K": {"300 K": [605, 408, 224, 94], "600 K": [726, 528, 333, 161], "900 K": [785, 587, 390, 202]}, "seebeck_coefficient_with_scattering_by_density_of_states_microvolt_per_K": {"300 K": [506, 311, 138, 33], "600 K": [632, 434, 243, 93], "900 K": [705, 507, 312, 140]}, "seebeck_coefficient_by_axis_microvolt_per_K": {"a": {"300 K": [627, 430, 243, 114], "600 K": [749, 551, 356, 177], "900 K": [795, 597, 399, 205]}, "b": {"300 K": [608, 411, 227, 87], "600 K": [721, 523, 328, 153], "900 K": [786, 587, 391, 206]}, "c": {"300 K": [573, 376, 193, 61], "600 K": [686, 488, 295, 132], "900 K": [755, 557, 361, 181]}}, "conductivity_over_relaxation_time_1e18_per_ohm_m_s": {"300 K": [0.015, 0.15, 1.4, 11], "600 K": [0.011, 0.11, 1.1, 9.5], "900 K": [0.0094, 0.094, 0.93, 8.5]}, "conductivity_over_relaxation_time_by_axis_1e18_per_ohm_m_s": {"a": {"300 K": [0.015, 0.15, 1.5, 14], "600 K": [0.014, 0.14, 1.4, 13], "900 K": [0.013, 0.13, 1.3, 12]}, "b": {"300 K": [0.017, 0.17, 1.6, 13], "600 K": [0.013, 0.13, 1.3, 11], "900 K": [0.011, 0.11, 1.1, 9.6]}, "c": {"300 K": [0.012, 0.12, 1.0, 5.3], "600 K": [0.0066, 0.066, 0.63, 4.5], "900 K": [0.0047, 0.047, 0.46, 3.8]}}, "fermi_level_below_the_valence_band_top_eV": {"300 K": [-0.11, -0.05, 0.02, 0.12], "600 K": [-0.29, -0.17, -0.05, 0.09], "900 K": [-0.51, -0.33, -0.15, 0.05]}, "conductivity_mass_in_electron_masses": {"300 K": [1.9, 1.9, 2.0, 2.6], "600 K": [2.5, 2.5, 2.6, 3.0], "900 K": [3.0, 3.0, 3.0, 3.3]}, "seebeck_mass_in_electron_masses": {"300 K": [2.4, 2.4, 2.6, 3.4], "600 K": [3.0, 3.0, 3.1, 3.4], "900 K": [3.2, 3.2, 3.2, 3.3]}, "highest_power_factor_over_relaxation_time_1e10_W_per_m_K2_s": {"300 K": 9.6, "600 K": 25, "900 K": 35}, "doping_at_that_power_factor_per_cm3": {"300 K": 8e+20, "600 K": 1e+21, "900 K": 1e+21}, "seebeck_coefficient_at_that_power_factor_microvolt_per_K": {"300 K": 104, "600 K": 161, "900 K": 202}, "gap_of_these_bands_eV": 4.05}, "structure": {"cell": {"a": 5.785, "b": 11.265, "c": 13.848}, "sites": [["Cs", "8j", 0.2337, 0.3796, 0], ["Zn", "4a", 0, 0, 0.25], ["Zn", "8g", 0, 0.2743, 0.25], ["S", "16k", 0.2213, 0.1329, 0.1561]], "relaxed_in": "r²SCAN+rVV10", "starting_structure": "a calculated one from the Materials Project"}, "ground_state": {"method": "r²SCAN+rVV10", "program": "dft", "energy_above_hull_meV_per_atom": 0, "magnetic_order": "none"}, "notes_on_the_results": {"notes": ["The bands are r²SCAN's, corrected by a fit to HSE06's own levels at 48 k-points. Near the edges the fit misses a point that is left out of it by about 9 meV, on average.", "The bands have a gap of 4.05 eV, against a gap of 3.52 eV in r²SCAN with spin–orbit coupling.", "Within 0.3 eV of their top, the valence bands have maxima at Γ (one valley), at Γ (one valley, 0.02 eV lower) and at Γ (one valley, 0.13 eV lower).", "The sums count the calculated bands' states within 1.2 eV of the band edges, with BoltzTraP2's limit on the Fermi function's argument (fd._FD_XMAX) set to 60. For the second set, our script finds the mean squared velocity at each energy in bins of 0.005 meV, on up to eight randomly shifted k-meshes.", "BoltzTraP2 interpolated the bands from 374 k-points that symmetry leaves distinct, and misses further points near the edges by about 1 meV. The crystal's lattice planes lie up to 8.7 Å apart, so each k-point near a band edge was put on a line of 16 across the zone, at right angles to those planes. As a check, the sums were repeated with lines of half as many, with other random shifts. That changes the given tables of Seebeck coefficients and conductivities by 2% or less, with a coefficient's size taken as at least 86 μV/K and at most 500.", "The highest power factor is sought among the dopings of 10¹⁷ to 10²¹ per cm³ that give the coefficient the carriers' own sign, and leave the Fermi level within 0.5 eV of the gap. At 600 and 900 K it is still rising at one of those limits."]}, "run_times": {"this_property": ["r²SCAN single point (18 atoms, 24 k-points): 15 s on 4 vCPUs (AMD EPYC).", "r²SCAN single point (18 atoms, 128 k-points): 10 s on 16 vCPUs (AMD EPYC).", "r²SCAN single point with band energies (18 atoms, 24 k-points, bands at 58 k-points): 13 s on 16 vCPUs (AMD EPYC).", "r²SCAN single point with band energies (18 atoms, 24 k-points, bands at 16 k-points): 24 s on 4 vCPUs (AMD EPYC).", "r²SCAN+SOC single point with band energies, 5 runs (18 atoms, 24 k-points): from 9 s (bands at 3 k-points) to 54 s (bands at 67 k-points) on 16 vCPUs (AMD EPYC), summing to 2.0 min.", "Gaussian-process model of a hybrid's correction to the bands, 4 runs: 1 to 2 s each on 4 vCPUs (AMD EPYC), summing to 6 s.", "HSE06+SOC single point with band energies, 6 runs (18 atoms, 16 k-points, light settings): from 58 s (bands at 9 k-points) to 83 s (bands at 6 k-points) on 32 vCPUs (AMD EPYC), summing to 7.0 min.", "r²SCAN+SOC single point with band energies, 4 runs (18 atoms, 24 k-points): from 59 s (bands at 81 k-points) to 4.1 min (bands at 80 k-points) on 16 vCPUs (Intel Xeon), summing to 8.7 min.", "BoltzTraP2, band interpolation and Boltzmann transport, 2 runs (18 atoms, 17 bands): 16 s (180 irreducible k-points) and 26 s (374 irreducible k-points) on 4 vCPUs (AMD EPYC).", "BoltzTraP2, band interpolation and search for valleys (18 atoms, 17 bands, 57 irreducible k-points): 4 s on 4 vCPUs (AMD EPYC).", "Together these used 6.8 vCPU-hours."]}}